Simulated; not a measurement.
{"formula": "Sc3InN", "space_group": "Pm-3m", "property": "dilute substitutional solute", "of": {"solute": "Cu"}, "method": {"name": "r²SCAN supercell, relaxed in a fixed cell and corrected for its strain", "program": "dft", "known_error": "In pure non-magnetic metals, plain r²SCAN missed 22 measured heats of solution by 0.13 eV on average and up to 0.5, 32 changes of volume by 0.6 Å³ and up to 3.8, with transition metals' the worst, and 18 bindings with a vacancy by 0.07 eV and up to 0.2, and all three heats at saturation were 0.3 to 0.7 eV too high; no compound was checked."}, "notes": ["One atom of Cu took the place of one of In or Sc or N in a supercell of 50 atoms that repeats every 10.0 Å, and the atoms were relaxed in the fixed cell. Each of three unlike sites was calculated.", "Only the kinds of vacancy beside the solute were calculated, and the host's commonest may be another."], "values": {"replaces": "In", "heat_of_solution_from_its_element_eV": -0.64, "chemical_potential_of_the_replaced_atom_for_that_heat_from_its_element_eV": -1.95, "heat_of_solution_at_saturation_eV": -0.04, "change_of_volume_Å3_per_solute_atom": -5.7, "strongest_binding_with_a_neighbouring_vacancy_that_is_not_rare_at_that_chemical_potential_eV": -0.2, "that_vacancy_is_of": "Sc"}, "structure": {"cell": {"a": 4.455}, "sites": [["Sc", "3c", 0, 0.5, 0.5], ["In", "1a", 0, 0, 0], ["N", "1b", 0.5, 0.5, 0.5]], "relaxed_in": "r²SCAN", "starting_structure": "a measured one from the Crystallography Open Database"}, "ground_state": {"method": "r²SCAN", "program": "dft", "energy_above_hull_meV_per_atom": 0, "magnetic_order": "none"}, "notes_on_the_results": {"notes": ["Its heat of solution on In is −0.64 eV, counted from fcc Cu (space group Fm-3m), so dissolving it gives off heat. That is for the growth of the host that favours the solute most, with a chemical potential, counted from the element at 0 K, of −1.95 eV for In, in equilibrium with elemental Sc and solid Sc₆N₅ from Alexandria. The heat would be 1.57 eV on Sc and 1.91 eV on N, in the growth that favours each. So those differences needn't be site preferences. The Cu prefers the site of In to that of N by 2.97 eV where the host is grown poorest in In, the site of In to that of Sc by 0.53 eV where it is poorest in Sc, and the site of In to that of N by 2.12 eV where it is poorest in N. At saturation the heat on In is −0.04 eV, with chemical potentials, counted from the elements at 0 K, of −0.46 eV for Cu and −1.81 eV for In, in equilibrium with solid ScCu from the Materials Project, solid Sc₂Cu (structure by analogy) and solid Sc₆N₅ from Alexandria. That heat depends on how stable solid Sc₂Cu and solid Sc₆N₅ really are, for which only a predicted structure was used. With little or no cost even then, it may dissolve far beyond the dilute limit, or form a compound that isn't listed.", "With the Cu on In, relaxing moves the nearest atoms: 12 Sc by 0.06 Å inwards. The Cu stays on the site, and as nearest neighbours has 12 Sc at 3.09 Å. By the cell's stress and the host's bulk modulus, each atom of Cu would shrink the crystal by 5.7 Å³, or 32% of a mean atom's volume. The Cu has next to no moment.", "On Sc the Cu would change the volume by −5.5 Å³, and has 2 N at 2.22 Å. On N it would change the volume by +25.7 Å³, and has 6 Sc at 2.38 Å.", "Its binding energy with a vacancy of Sc at 3.15 Å is −0.20 eV, so they repel. There the Cu, which is on In, moves 0.18 Å away from the empty site. With other neighbours it is −0.01 eV for In at 4.45 Å. Each is counted from the solute and the vacancy in cells of their own, with every cell corrected for its strain. A lone vacancy takes 2.12 eV on Sc and 2.59 eV on In, in the growth for which the heat of solution is given. A kind that takes over 0.3 eV more than the cheapest is rare, and its binding doesn't count.", "No site between the atoms was calculated. Each cell was relaxed again after the Cu, or a lone vacancy's neighbour, had been pushed 0.3 Å off its place, so that no symmetry could hold it. That gained no more than 0.02 eV. A lower form may still have been missed. Zero-point motion and the entropy of vibrations are left out."]}, "run_times": {"this_property": ["Choice of a supercell: 3 s on 16 vCPUs (AMD EPYC).", "r²SCAN single point, 3 runs (5 atoms, 1,800 k-points): 41 to 53 s each on 4 vCPUs (AMD EPYC), summing to 2.3 min.", "r²SCAN single point, 16 runs: from 48 s (50 atoms, 3×3×3 k-mesh, spin-polarised) to 9.1 min (49 atoms, 180 k-points, spin-polarised) on 16 vCPUs (AMD EPYC), summing to 43 min.", "r²SCAN relaxation in a fixed cell, 23 runs (3×3×3 k-mesh): from 30 s (50 atoms, 4 steps) to 5.1 min (49 atoms, spin-polarised, 5 steps) on 16 vCPUs (AMD EPYC), summing to 27 min.", "Together these used 19 vCPU-hours.", "Its runs, timed or not, include those on the perfect crystal, but not any shared ones behind its elements' energies and its competing phases."]}}